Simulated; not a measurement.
{"defect": "interstitial O", "place": "0.6 Å into the Si from interface 1, the upper (001) face of Si under HfO₂", "stack": "HfO₂ on Si(001)", "series": ["interstitial O in a stack of HfO₂ on Si(001), by its depth at interface 1, the upper (001) face of Si under HfO₂"], "model": "The clean cell has 237 atoms and is 10.9 × 10.9 Å in the plane. It repeats 17 Å of Si and 14 Å of amorphous HfO₂, with no vacuum. The cell is a periodic stack of 17 Å of Si(001), at its own r²SCAN lattice in the plane, and 14 Å of amorphous HfO₂, of about 10.0 g/cm³. The channel's two faces have 24 Si–O and 4 Si–H bonds, and 2 Si–Si between their own atoms. The film has just enough oxygen to close every shell. The learned potentials NEP89 and PET-MAD melted the film and cooled it over about 160 ps, with restraints that kept the faces' chosen bonds, the layers and a small dipole, and kept it from crystallising. It was chosen from several such quenches for a clean gap and a weak field in the channel, in r²SCAN. r²SCAN made and undid 24 defects in it, to let it settle, and relaxed its atoms and its period. A real interface has many local structures, and this is only one model.", "method": "Plane-wave PAW DFT in our DFT code, with waves that fade out about a cutoff of 510 eV and end at 561, the one k-point (¼, ¼, ¼) and 0.01 eV of Gaussian smearing. The meta-GGA r²SCAN and the screened hybrid HSE06 each relaxed all the atoms, at a fixed lattice. The learned potential PET-MAD, which knows no charge, relaxed 78 starts near this site and proposed 15 forms. Rough neutral single points, and then the relaxed states' orbitals, suggested which charges could be stable with the Fermi level between about -1.6 and 2.7 eV on HSE06's scale below. No charge past ±4 was tried, nor past ±2 in a cell that differs from the clean one only by an O atom or an added H. r²SCAN relaxed the likeliest forms, and some that were built by rule, with the charge +1, 0, −1 or −2. In each charge that it held, it also relaxed any new form among the lowest two that another learned potential found from those forms and 32 or more distortions. That search had two rounds, whose starts and forms are counted together, repeats included. The second had more and other distortions, and handed up to twice as many forms to r²SCAN. HSE06 relaxed the lowest of them and further starts, with the charge +1, 0, −1 or −2. Each charge's lowest state was then solved again, in every functional, with a free spin and a search for lower electronic states. A charge counts only if it stays at the defect. Its periodic images are removed by this study's own solution of Komsa and Pasquarello's model, with a Gaussian charge and a fitted dipole between layers of calculated permittivity, lined up at the far atoms. As a check, HSE06 relaxed each state again in a cell of twice the area, without that search. A layer's band edges are calculated apart, in the same functional on a k-mesh, and lined up by the potential at its inner atoms. They are the bulk material's, and lack a thin layer's confinement, though a monolayer's are those of the lone sheet. A crystal's have r²SCAN's shift from spin–orbit coupling, which nothing else has, and a glass's lie in the tails of its bands. No energy has vibrations or temperature.", "known_errors": "Against 10 measured levels of dangling bonds at Si and SiC under SiO₂, HSE06 was 0.58 eV off on average (28% of the gap). That failed our check, as it did no better between like cases than predicting no change. On Si its +1/0 levels were on average 0.31 eV too low (28%), and its 0/−1 levels 0.13 eV too high (12%). On SiC those of a C adatom over a second-layer C, which may not be the measured centre, were 2.01 eV too high (62%). Against 46 measured levels of main-group defects in bulk crystals, placed in the middle of such stacks' channels, HSE06 gave a value for 43, and was 0.13 eV off on average (7% of the gap). That missed our marks, but beat predicting no change between like cases. Against 24 measured levels of transition metals placed likewise, HSE06 was 0.18 eV off on average (13% of the gap). That passed our check. Against 9 measured levels in insulators, which are less surely assigned, HSE06 gave a value for 7, and was 0.54 eV off on average (8% of the insulator's calculated gap), mostly too low. That missed our marks, but beat predicting no change between like cases. Against 36 measured valence offsets at insulators, HSE06 was 0.73 eV off on average (36% of their size), mostly too low. That missed our marks, but beat predicting no change between like cases. HSE06's isotropic hyperfine couplings were a median of 22% from 9 measured ones. That missed our marks, but beat predicting no change between like cases. This stack's HSE06 barrier for holes from Si into amorphous HfO₂, as a mean over its interfaces, is 0.20 eV (8%) under the median of 6 laboratories' measurements, which span 0.6 eV. This stack's HSE06 barrier for electrons from the valence edge of Si into amorphous HfO₂, as a mean over its interfaces, is 0.07 eV (2%) under one laboratory's measurement. A 4×4 k-mesh moved r²SCAN's formation energies of seven defects by up to 0.03 eV (about 1%) in a stack on Si that is 12 Å wide, and a Si vacancy's by 0.18 eV (about 5%) in one of 11 Å. The search for forms had one round unless the method says two, and it can miss a lower one, above all in a glass. After one round, a harder search put some charge over 0.1 eV lower in r²SCAN in 18 of 70 random defects, by 0.55 eV on average (19% of those formation energies) and up to 1.3. After two, a third round did so in 8 of 50 others, by 0.47 eV on average (23% of those formation energies) and up to 1.0. A state with fewer than two unpaired electrons had our DFT code's light search for lower electronic states, and its standard one lowered none of 180 such states. In 139 defects, VASP's r²SCAN levels on the same structures differed by 0.02 eV on average (0.8% of the first layer's HSE06 gap).", "notes": ["A cell of twice the area moves HSE06's energy of charge 0 by +0.16 eV, so the values aren't converged to better than that.", "In charge −2 it lies 0.8 Å into the amorphous HfO₂ from interface 1, the upper (001) face of Si under HfO₂.", "At a level outside the gap of Si, one of the two charges would in time give its carrier to those bands. It stays at the defect here, since this thin cell's gap is wider or its own atoms hold it."], "conventions": "Edges, levels and orbitals count from each functional's own valence edge of Si, where that layer comes nearest to the defect. A formation energy has the Fermi level there, and exchanges atoms with O₂ molecules. Atoms keep their numbers in the clean stack. The near atoms' places count from the defect's centre, with z across the layers. Each is at its periodic image nearest that, so a bond may cross the cell's edge. An IAO charge is an atom's charge in our DFT code's intrinsic atomic orbitals. A distortion includes any shift of whole layers against each other, which so small a cell can exaggerate.", "band_edges_eV": {"HSE06": {"Si": {"valence": 0.0, "conduction": 1.13}, "amorphous HfO₂": {"valence": -2.18, "conduction": 3.38}}, "HISS": {"Si": {"valence": 0.0, "conduction": 1.41}, "amorphous HfO₂": {"valence": -2.5, "conduction": 3.86}}, "TASK": {"Si": {"valence": 0.0, "conduction": 1.0}, "amorphous HfO₂": {"valence": -1.91, "conduction": 3.41}}, "r²SCAN": {"Si": {"valence": 0.0, "conduction": 0.76}, "amorphous HfO₂": {"valence": -1.67, "conduction": 2.78}}, "G₀W₀ from HSE06, in the bulk crystal, on HSE06's scale, with no like correction to the defect's levels": {"known_error": "G₀W₀'s edges aren't shown to be better than the hybrids'. It has no vertex terms or vibrations, its gap of Si is 1.41 eV, or 26% over the 1.12 measured at room temperature, and a start from r²SCAN made seven crystals' gaps 6 to 15% narrower.", "Si": {"valence": -0.55, "conduction": 0.86}}}, "lowest held charges as the Fermi level rises through the gap of Si": {"HSE06": ["0"], "HISS": ["0"], "TASK": ["0"], "r²SCAN": ["0"]}, "charge_transition_levels": [{"charges": "0/−2", "eV": {"HSE06": 2.18, "HISS": 2.53, "TASK": 2.13, "r²SCAN": 1.88}, "against Si": {"over the conduction edge": ["HSE06", "HISS", "TASK", "r²SCAN"]}, "in_HSE06": {"both_charges_can_be_the_lowest": true, "mass_weighted_distortion_angstrom_root_u": 11.2, "note": "The two charges differ in their bonds, so the distortion and any relaxation energy include that rebonding, which may have a barrier.", "from the edges of Si, eV": {"over_valence": 2.18, "under_conduction": -1.05}, "from the edges of amorphous HfO₂, eV": {"over_valence": 4.36, "under_conduction": 1.2}, "eV in a cell of twice the area": 2.11}}], "charge_states": [{"charge": "0", "formation_energy_eV": {"HSE06": -4.28, "HISS": -4.64, "r²SCAN": -4.43}, "in_HSE06": {"net_spin_moment_mu_B": 0, "atoms": [{"atom": "O238", "bonds_angstrom": {"Si103": 1.613, "Si92": 1.638}, "bond_angles_degrees": [151.3], "iao_charge": -0.9}, {"atom": "Si92", "bonds_angstrom": {"O238": 1.638, "Si100": 2.331, "Si84": 2.349, "Si87": 2.362}, "bond_angles_degrees": [98.0, 98.5, 107.3, 111.0, 114.4, 127.4], "iao_charge": 0.56, "iao_charge_in_the_clean_stack": -0.1}, {"atom": "Si103", "bonds_angstrom": {"O238": 1.613, "O114": 1.613, "O105": 1.685, "Si93": 2.366}, "bond_angles_degrees": [105.9, 106.5, 106.6, 107.7, 107.8, 121.5], "iao_charge": 1.42, "iao_charge_in_the_clean_stack": 1.05}], "new_bonds_angstrom": {"Si92–O238": 1.64, "Si103–O238": 1.61}, "broken_bonds_angstrom": {"Si92–Si103": 3.15}, "largest_move_of_a_host_atom_angstrom": {"within 5 Å": 0.4, "beyond": 0.12}, "included_correction_for_periodic_images_eV": 0.0, "near_atoms_angstrom": {"O238": [0.0, 0.0, 0.0], "Si103": [0.79, -1.24, 0.65], "Si92": [-0.79, 0.7, -1.25], "O114": [1.46, -0.7, 2.01], "O105": [-0.37, -2.39, 1.07], "O115": [2.5, 1.41, 0.74], "Si100": [-2.63, 1.51, -0.05], "H111": [-2.2, 1.89, 1.31], "Si93": [2.09, -2.25, -1.06], "Si87": [0.69, 1.95, -2.6], "Si84": [-1.92, -0.8, -2.65], "Hf154": [1.52, 1.75, 2.46], "O192": [-0.55, 1.62, 2.96], "Si98": [-1.55, -3.3, 0.26], "Si89": [-3.14, -2.09, -1.11], "O112": [0.5, 3.67, 1.33], "Si104": [3.59, 2.11, -0.19]}}, "change of HSE06's formation energy in a cell of twice the area, eV": 0.16, "higher_forms_without_the_electronic_search": {"r²SCAN": [{"eV_higher": 0.3, "net_spin_moment_mu_B": 0, "new_bonds_angstrom": {"Si99–O238": 1.65, "Si100–O238": 1.64, "H111–Hf224": 2.38}, "broken_bonds_angstrom": {"Si99–Si100": 3.1}}, {"eV_higher": 0.81, "net_spin_moment_mu_B": 0, "new_bonds_angstrom": {"Si92–O105": 1.65, "Si98–O238": 1.62, "Si103–O115": 1.73, "Hf138–O238": 2.05, "O178–Hf236": 2.75}, "broken_bonds_angstrom": {"Si92–Si103": 3.12, "Si98–O105": 3.9, "O105–Hf138": 4.63, "O109–Hf138": 3.62}}, {"eV_higher": 1.19, "net_spin_moment_mu_B": 0, "new_bonds_angstrom": {"Si92–O238": 1.65, "Si99–H111": 1.67, "Si103–O238": 1.61}, "broken_bonds_angstrom": {"Si92–Si103": 3.19, "Si99–Si100": 3.31}}]}}, {"charge": "−2", "formation_energy_eV": {"HSE06": 0.08, "HISS": 0.43, "r²SCAN": -0.67}, "in_HSE06": {"net_spin_moment_mu_B": 0, "atoms": [{"atom": "O238", "bonds_angstrom": {"Si103": 1.618, "Hf154": 2.041}, "bond_angles_degrees": [135.3], "iao_charge": -0.87}, {"atom": "Si92", "bonds_angstrom": {"Si84": 2.314, "Si100": 2.355, "Si87": 2.373}, "bond_angles_degrees": [92.4, 103.5, 112.5], "iao_charge": -0.23, "iao_charge_in_the_clean_stack": -0.1}, {"atom": "Si103", "bonds_angstrom": {"O238": 1.618, "O114": 1.624, "O105": 1.733, "Si93": 2.393}, "bond_angles_degrees": [92.5, 101.2, 103.4, 103.9, 106.9, 142.4], "iao_charge": 1.34, "iao_charge_in_the_clean_stack": 1.05}, {"atom": "O114", "bonds_angstrom": {"Si103": 1.624, "Hf163": 1.989}, "bond_angles_degrees": [136.2], "iao_charge": -0.87, "iao_charge_in_the_clean_stack": -0.88}, {"atom": "Hf154", "bonds_angstrom": {"O191": 1.996, "O115": 2.015, "O238": 2.041, "O173": 2.15, "O192": 2.196, "O112": 2.294, "O132": 2.519}, "iao_charge": 1.56, "iao_charge_in_the_clean_stack": 1.58}], "new_bonds_angstrom": {"Si103–O238": 1.62, "Hf154–O238": 2.04}, "broken_bonds_angstrom": {"Si92–Si103": 2.89, "O114–Hf154": 3.52}, "largest_move_of_a_host_atom_angstrom": {"within 5 Å": 1.45, "beyond": 0.27}, "localised_orbitals": [{"eV": 0.78, "spin": "both", "filling": 1.0, "share_on_the_near_atoms": 0.56, "largest_shares": {"Si92": 0.32, "Si93": 0.07, "Si84": 0.06, "Si103": 0.05}}], "included_correction_for_periodic_images_eV": 0.12, "near_atoms_angstrom": {"Si92": [-0.56, 0.3, -1.19], "O238": [0.44, 0.2, 1.39], "Si103": [0.92, -1.22, 0.78], "O105": [-0.35, -2.36, 1.12], "Si100": [-2.39, 1.32, -0.13], "H111": [-2.13, 1.75, 1.27], "O115": [2.67, 1.36, 0.8], "Si87": [0.67, 1.81, -2.54], "Hf154": [1.37, 1.78, 2.28], "Si93": [2.08, -2.21, -1.06], "O114": [2.09, -1.63, 1.83], "Si84": [-1.92, -0.8, -2.7], "O192": [-0.69, 1.77, 3.05], "Si98": [-1.49, -3.27, 0.27], "Si89": [-3.1, -2.13, -1.16], "O112": [0.51, 3.69, 1.35], "Si104": [3.68, 2.07, -0.2], "O191": [2.03, 0.74, 3.86], "Hf163": [2.42, -1.41, 3.78], "O173": [3.18, 2.8, 2.83], "O132": [0.95, 3.49, 4.08]}}, "change of HSE06's formation energy in a cell of twice the area, eV": 0.03}], "to_add_to_HSE06's_formation_energies_eV": {"with O from amorphous HfO₂ that is in equilibrium with the element Hf": 5.2}, "charges_tried_and_not_held": {"HSE06": {"+1": "a hole lay in the stack's own filled states, wholly or in part", "−1": "an electron lay in the stack's own empty states, wholly or in part"}, "r²SCAN": {"+1": "a hole lay in the stack's own filled states, wholly or in part", "−1": "an electron lay in the stack's own empty states, wholly or in part"}}, "agreement_of_the_functionals": {"formation_energies_of_one_sign": "1 of 2"}, "run_times": ["r²SCAN relaxation in our DFT code (237 atoms): 120 s on 16 vCPUs (AMD EPYC).", "search of the defect's forms with the learned potential PET-MAD, 2 runs (238 atoms): 424 to 437 s each on 16 vCPUs (AMD EPYC, Intel Xeon).", "r²SCAN single point with a search for lower states in our DFT code (237 atoms): 243 s on 16 vCPUs (AMD EPYC).", "r²SCAN rough single points on the proposed forms in our DFT code, 4 runs (238 atoms): 134 to 211 s each on 16 vCPUs (AMD EPYC 9755, Intel Xeon 6975P-C).", "r²SCAN relaxation in our DFT code, 16 runs (237 to 238 atoms): 13 to 30 s each on one H100.", "relaxations with a learned potential, and not DFT, 4 runs (238 atoms): 4 to 14 s each on one shared H100.", "r²SCAN single point with a search for lower states in our DFT code, 2 runs (238 atoms): 16 to 25 s each on one H100.", "HSE06 relaxation in our DFT code (237 atoms): 712 s on 16 vCPUs (AMD EPYC).", "HSE06 single point with a search for lower states in our DFT code (237 atoms): 1,194 s on 32 vCPUs (AMD EPYC).", "HSE06 relaxation in our DFT code, 7 runs (238 to 475 atoms): 20 to 85 s each on one H100.", "HSE06 single point with a search for lower states in our DFT code, 2 runs (238 atoms): 64 to 69 s each on one H100.", "HISS single point with a search for lower states in our DFT code, 2 runs (238 atoms): 78 to 79 s each on one H100.", "HISS single point with a search for lower states in our DFT code (237 atoms): 1,365 s on 32 vCPUs (AMD EPYC).", "TASK single point with a search for lower states in our DFT code, 2 runs (238 atoms): 17 s each on one H100.", "TASK single point with a search for lower states in our DFT code (237 atoms): 240 s on 16 vCPUs (AMD EPYC).", "HSE06 relaxation in our DFT code (474 atoms): 61 s on one H200."]}